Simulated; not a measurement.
{"formula": "Bi12GeO20", "space_group": "I23", "property": "relaxed structure and ground state", "method": {"name": "BLYP", "program": "dft", "in_general": "The crystal is relaxed with density functional theory in a plane-wave PAW code, using BLYP, a GGA functional, with spin. DFT starts from a learned potential's guess (PET-MAD or PET-OMat) where that lies near the starting structure, and from the starting structure too where the guess goes far. A few collinear magnetic orders are tried wherever a moment survives, and the relaxation keeps the starting symmetry unless such an order lowers it. All this is at 0 K, for perfectly ordered crystals, without zero-point energy, spin–orbit coupling, a Hubbard U or long-range dispersion forces.", "caveats": ["Spin–orbit coupling, which is left out, may narrow this gap. In our tests on 266 insulators with bismuth, pooled over methods from PBE and r²SCAN to hybrids and G₀W₀, it took 0.45 eV off the gap in the median, and up to 1.7."]}, "values": {"volume_Å3_per_atom": 17.79, "density_g_per_cm3": 8.2, "formation_energy_eV_per_atom": -1.253, "band_gap_eV": 2.57, "least_direct_gap_eV": 2.81, "magnetic_order": "none"}, "structure": {"cell": {"a": 10.55}, "sites": [["Bi", "24f", 0.0186, 0.1794, 0.6827], ["Ge", "2a", 0, 0, 0], ["O", "8c", 0.0993, 0.0993, 0.0993], ["O", "8c", 0.3053, 0.3053, 0.3053], ["O", "24f", 0.0111, 0.3681, 0.2601]], "relaxed_in": "BLYP", "starting_structure": "a measured one from the Crystallography Open Database", "before_relaxation": {"space_group": "I23", "cell": {"a": 10.145}, "sites": [["Bi", "24f", 0.0157, 0.1759, 0.6816], ["Ge", "2a", 0, 0, 0], ["O", "8c", 0.0977, 0.0977, 0.0977], ["O", "8c", 0.3019, 0.3019, 0.3019], ["O", "24f", 0.0145, 0.3655, 0.2477]]}}, "measured": ["Measured at an unlisted temperature: a = 10.145 Å (Abrahams et al., Journal of Chemical Physics 47, 4034, 1967; COD 1534137). The relaxed volume is 12.5% larger. In the measured cell, the relaxed fractional coordinates put every atom within 0.14 Å of its measured place."], "notes_on_the_results": {"notes": ["Relaxed Bi₁₂GeO₂₀: space group I23, 33 atoms in the primitive cell, 17.79 Å³ per atom, 8.20 g/cm³", "Neighbours: Bi has 5 O (3 at 2.10 to 2.27 and 2 at 2.67 to 2.75 Å) [1 more O at 3.29 Å]. Ge has 4 O at 1.81 Å [GeO₄ tetrahedron]. O1 has 1 Ge at 1.81 Å and 3 Bi at 2.75 Å. O2 has 3 Bi at 2.27 Å. O3 has 3 Bi (1 at 2.10, 1 at 2.26 and 1 at 2.67 Å, the nearest two 123° apart). The shortest Bi–Bi distance is 3.81 Å and Bi–Ge 3.85 Å.", "Formation energy: −1.253 eV per atom, from rhombohedral Bi (space group R-3m), Ge (space group Fd-3m) and O₂ molecules.", "Magnetism: no moments survive from a start with parallel spins.", "Band gap (BLYP): 2.57 eV, indirect, from Γ to H. The least direct gap is 2.81 eV, at a point near k = (0.5, 0, 0). Spin–orbit coupling, which is left out, may narrow this gap. In our tests on 266 insulators with bismuth, pooled over methods from PBE and r²SCAN to hybrids and G₀W₀, it took 0.45 eV off the gap in the median, and up to 1.7. Here k is in the reciprocal axes of the conventional cell."]}, "run_times": {"this_calculation": ["BLYP single point (33 atoms, 3×3×3 k-mesh, spin-polarised): 41 s on 4 vCPUs (Intel Xeon).", "BLYP relaxation (33 atoms, 3×3×3 k-mesh, 14 steps): 6.7 min on 4 vCPUs (AMD EPYC).", "BLYP relaxation (33 atoms, 4×4×4 k-mesh, 2 steps): 12 s on 16 vCPUs (AMD EPYC).", "BLYP single point with band energies, 2 runs (33 atoms, 3×3×3 k-mesh): 19 s (bands at 24 k-points) and 61 s (bands at 25 k-points) on 16 vCPUs (AMD EPYC).", "BLYP single point with band energies (33 atoms, 3×3×3 k-mesh, bands at 9 k-points): 78 s on 4 vCPUs (Intel Xeon).", "Together these used 59 vCPU-minutes."]}}